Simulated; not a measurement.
{"property": "core-level binding energies and their shifts (XPS)", "surface": "TiN(111), with a full layer of NH in the places of the next N", "species": "What this step leaves on the surface.", "step": "First ligand exchange, on TiN(111), with a full layer of NH in the places of the next N: SiH₂Cl₂ binds at N–H and loses Cl as HCl", "equation": "N–H* + SiH₂Cl₂ → N–SiH₂Cl* + HCl", "notation": "A star marks what is bound to the surface.", "molecules": ["SiH₂Cl₂, dichlorosilane (DCS)", "HCl, hydrogen chloride"], "structure_from": "r²SCAN+rVV10 in our DFT code relaxed it, after a search with a learned potential. In that functional the step's energy is -0.42 eV, where a negative one is downhill. That doesn't show that the step occurs, and the product may have lower forms.", "series": ["Core levels after a step on several surfaces: SiH₂Cl₂ binds at X–H and loses Cl as HCl, changing the surface", "Core levels after a step on TiN(111), with a full layer of NH in the places of the next N: SiH₂L₂ binds at N–H and loses L as HL, changing the ligand L", "Core levels after a step on TiN(111), with a full layer of NH in the places of the next N: a precursor of Si binds at N–H and loses Cl as HCl, changing the rest of the precursor"], "slab": "The slab was cut from the bulk crystal, with 7 atomic layers, of which 4 are Ti. The lowest 3 are held at the bulk's places. A held layer of O covers its back. Here its cell has 48 Ti, 48 N, 12 O, 13 H, Si and Cl in all, on 0.93 nm², which makes 1.08 of the added species per nm². The full, ordered layer is an idealised ending.", "definition": "A binding energy is the energy that takes one electron out of that atom's core shell, with the other electrons relaxed and the nuclei held, as in the main line of an X-ray photoelectron spectrum (XPS). It counts from the Fermi level. For a shift from a gas, the clean face's work function is added. A shift is this line less the other, so that a positive one is a higher binding energy. Its initial-state part is the change in the depth of the shell's Kohn–Sham level without a hole, and its final-state part is the rest, which is negative where the hole is better screened. Satellites, multiplets and vibrations are left out.", "method": "Plane-wave PAW DFT in VASP 6.6.1, in r²SCAN, RPBE and PBEsol, all on that one structure, with a cutoff of 450 eV, real-space projectors, Gaussian smearing of 0.15 eV, a shifted 3×3 mesh, and the Coulomb kernel cut off across the vacuum. The PAW files are Ti_sv, N_GW, O, H, Si_GW and Cl_GW. Each energy is the difference of two self-consistent total energies, with and without the hole (ΔSCF). The hole is spherical and has no spin, and the rest of the core is frozen. The runs have no spin. The electron goes to the Fermi level. Our own classical correction, for a charge and its mirror image with the calculated dipole, takes out the repulsion of the hole's periodic images. Charges are Bader's, from critic2, and count the hole's own. They're only a rough guide to a shift, since a hole makes its atom's basin swell, and the border between two atoms of one element moves easily. So a species' gain of Bader electrons overstates what the hole draws from the slab, most of all where its atom is bonded to the surface. A bond here is a distance within about 0.4 Å of the sum of two covalent radii. For H that is 0.3 Å, so a line's fragment may be named without an H that bridges to the surface.", "scale": "The calculation gives only differences, so each functional is made to match one measured line of each element, which no shift depends on: Si 2p3/2 at 107.1 eV in SiH4 gas (our estimate from the 107.3 eV that Ozaki et al., 2016 give for Si 2p, which we take for the doublet's centre); Cl 2p3/2 at 207.39 eV in HCl gas (as given by Beach, 1985); N 1s at 405.52 eV in NH3 gas (as given by Jana and Herbert, 2023); Ti 2p3/2 at 453.8 eV from the Fermi level in titanium (as given by the X-Ray Data Booklet).", "known_errors": "Our lab check was on faces of metals, clean and with atoms or small molecules. r²SCAN missed 19 measured shifts of the substrate's own top atoms by 0.07 eV on average, or 20% of their mean size (RPBE by 0.06 eV and PBEsol by 0.06 eV), and by 0.1 at most, and had the right sign in 15 of the 15 of 0.2 eV or more. It missed 34 binding energies by 0.20 eV on average, or 0.05% (RPBE by 0.26 eV and PBEsol by 0.27 eV), and by 0.7 at most. In a change of those from one species or surface to another it missed by 0.29 eV, or 23% of the changes' mean size. That met our own marks. It had no case like this one, with such a species on this sort of substrate, so these values' errors may be larger. The scale of Ti is set in a metallic crystal, and carries over to other materials less well. On such scales r²SCAN's binding energies of gases were off from measurements by -0.1 to +0.1 eV for Sn, -1.2 to -0.3 eV for Ti, -1.1 to -0.3 eV for Cr, +0.3 to +0.4 eV for Fe and +0.2 to +0.9 eV for Co (at most 0.3%), and no other element was tested. A distance between such a line and another element's has that error too, and shifts between like compounds should be surer. On the molecules by which we chose the PAW files, r²SCAN's shifts differed on average from those of all-electron PySCF, whose whole core relaxes, by 0.18 eV for Si (7%; 6 molecules; 0.11 eV in the final-state part alone), 0.09 eV for Cl (3%; 7 molecules; 0.03 eV in the final-state part alone), 0.04 eV for N (1%; 8 molecules; 0.02 eV in the final-state part alone) and 0.09 eV for Ti (3%; 3 molecules; 0.10 eV in the final-state part alone). In tests on Al, Cu or Ru, a line moved by 0.02 eV on average and 0.07 at most with the holes twice as far apart, at the same coverage (6 holes, in PBEsol); by 0.01 eV on average and 0.02 at most with a finer k-mesh (6 holes, in PBEsol); by 0.04 eV on average and 0.14 at most with a cutoff of 600 eV and exact projectors (6 holes, in r²SCAN). At the top of a tall species the holes' distance moved one by 0.11 eV. No thicker slab of a metal was tested. No shift of a surface species from a free molecule was checked against measurements, and such a one also has the error of the face's vacuum level. The lines are for this coverage, and include the field of the species in the other cells. In three PBEsol tests outside metals, a quarter of the coverage moved a line by 0.14 to 0.37 eV, or 14 to 27% of the species' change to the vacuum level. A line also depends on its structure: bonds 0.02 Å shorter moved one molecule's Hf 4f by 0.22 eV.", "substrate": {"about": "Its own lines are of a hole in a supercell of 128 atoms of the bulk crystal, at the slab's calculated lattice. The scales' crystals have lattices of their own, so even a pure metal's line can differ a little from the one that sets its scale.", "binding_energy_eV": {"Ti 2p3/2": {"r²SCAN": 454.73, "RPBE": 454.75, "PBEsol": 454.76}, "N 1s": {"r²SCAN": 397.22, "RPBE": 397.22, "PBEsol": 397.43}}, "clean_face's_work_function_eV": {"r²SCAN": 2.43, "RPBE": 2.39, "PBEsol": 2.54}, "work_function_with_the_species_in_r²SCAN_eV": 3.39}, "lines": [{"line": "Si 2p3/2", "atom": "Si1", "which_is": "Si in ClH2Si, bonded to 2 H and Cl, and to N of the surface", "atoms_like_it_with_itself": 1, "bond_lengths_ang": {"H": [1.49, 1.49], "Cl": [2.11], "surface N": [1.68]}, "height_over_the_clean_face's_outermost_heavy_atom_ang": 1.7, "binding_energy_eV": {"r²SCAN": 101.71, "RPBE": 101.54, "PBEsol": 101.52}, "shifts": [{"from": "free SiH2Cl2's Si bonded to 2 H and 2 Cl", "eV": {"r²SCAN": -4.71, "RPBE": -4.76, "PBEsol": -4.68}, "initial-state_part_in_r²SCAN_eV": -2.37, "final-state_part_in_r²SCAN_eV": -2.34}], "in_r²SCAN": {"bader_charge_without_and_with_the_hole_e": [2.79, 2.13], "species'_gain_of_bader_electrons_with_the_hole": 0.7, "correction_for_the_hole's_images_already_included_eV": -0.05}}, {"line": "Cl 2p3/2", "atom": "Cl2", "which_is": "Cl in ClH2Si, bonded to Si", "atoms_like_it_with_itself": 1, "bond_lengths_ang": {"Si": [2.11]}, "hydrogen_bonds": ["accepted from N, 2.55 Å from the H", "accepted from N, 2.56 Å from the H"], "height_over_the_clean_face's_outermost_heavy_atom_ang": 2.8, "doubt": "With a hole in every cell the work function is under 2 eV, so the species probably draws too many electrons. In one such test, putting the holes twice as far apart cut those by 30%, and the line by 0.11 eV.", "binding_energy_eV": {"r²SCAN": 200.4, "RPBE": 200.27, "PBEsol": 200.26}, "shifts": [{"from": "free SiH2Cl2's Cl bonded to Si", "eV": {"r²SCAN": -3.62, "RPBE": -3.72, "PBEsol": -3.65}, "initial-state_part_in_r²SCAN_eV": -1.68, "final-state_part_in_r²SCAN_eV": -1.94}], "in_r²SCAN": {"bader_charge_without_and_with_the_hole_e": [-0.78, -0.07], "species'_gain_of_bader_electrons_with_the_hole": 0.39, "correction_for_the_hole's_images_already_included_eV": -0.15}}, {"line": "N 1s", "atom": "N3", "which_is": "surface N bonded to 3 Ti, and to Si of the species", "atoms_like_it_with_itself": 1, "bond_lengths_ang": {"Ti": [2.06, 2.07, 2.09], "species Si": [1.68]}, "height_over_the_clean_face's_outermost_heavy_atom_ang": 0.1, "binding_energy_eV": {"r²SCAN": 396.59, "RPBE": 396.55, "PBEsol": 396.74}, "shifts": [{"from": "the substrate's own line", "eV": {"r²SCAN": -0.63, "RPBE": -0.67, "PBEsol": -0.69}, "initial-state_part_in_r²SCAN_eV": -1.09, "final-state_part_in_r²SCAN_eV": 0.46}], "in_r²SCAN": {"bader_charge_without_and_with_the_hole_e": [-1.89, -1.55], "correction_for_the_hole's_images_already_included_eV": -0.01}}], "agreement_of_the_functionals": {"shifts_whose_sign_they_agree_on": 3, "shifts_whose_sign_they_disagree_on": 0, "their_mean_span": "0.08 eV, or 3% of the shifts' mean size"}, "clean_face's_top_atoms'_binding_energies_in_r²SCAN_eV": ["N bonded to H and 3 Ti, 0.0 Å deep: 396.56", "N bonded to 6 Ti, 2.3 Å deep: 397.12"], "structure": {"about": "In Å, with z along the outward normal. The atoms with lines are numbered, and the rest of the species and the slab's nearest atoms follow.", "cell_ang": [[10.347, 0.0, 0.0], [-5.174, 8.961, 0.0], [0.0, 0.0, 23.0]], "atoms": ["Si1 0.00 0.00 0.00", "Cl2 -0.90 -1.55 1.11", "N3 -0.10 -0.18 -1.67", "H -0.70 1.20 0.53", "H 1.39 -0.01 0.53", "Ti 0.77 -1.67 -2.80", "Ti -1.83 -0.17 -2.80", "Ti 0.77 1.34 -2.80", "H -0.11 2.89 -0.73", "H 2.56 1.35 -0.73", "H -2.71 1.34 -0.72", "H 2.52 -1.67 -0.72", "H -2.66 -1.69 -0.73", "H -0.13 -3.15 -0.73", "N -0.09 2.82 -1.74", "N 2.49 1.33 -1.74", "N -0.96 -1.66 -4.04", "N -0.96 1.32 -4.03", "N 1.63 -0.17 -4.03", "N -2.69 -1.67 -1.75", "N -2.69 1.32 -1.74", "N -0.10 -3.16 -1.75", "N 2.49 -1.66 -1.74", "Ti -0.10 -0.16 -5.25"]}, "run_times": ["the ground state of a slab in VASP, in PBEsol and then RPBE and then r²SCAN (123 atoms): 3,310 s on 16 vCPUs (Intel Xeon).", "a core hole of a slab in VASP, in PBEsol and then RPBE and then r²SCAN, 3 runs (123 atoms): 2,955 to 4,374 s each on 16 vCPUs (AMD EPYC)."]}